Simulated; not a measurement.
{"what": "The passage of one Na atom through monolayer 1H-TaS₂ with two S vacancies, one in each face and as close as they can be.", "series": ["Metals through monolayer 1H-TaS₂ with two S vacancies, one in each face and as close as they can be (the metal changes)", "Na through openings in monolayer 1H-TaS₂ (the opening changes)", "Na through sheets with two chalcogen vacancies, one in each face and as close as they can be (the sheet changes)"], "method": "Plane-wave PAW DFT in our DFT code, with a smooth cutoff about 330 eV, Gaussian smearing of 0.1 eV, a dipole correction and a search for lower electronic states at each minimum and top. Structures, and every value that names no other method, are from rev-vdW-DF2 on a shifted 2×2 k-mesh, at its own lattice constant. The values of r²SCAN+rVV10, RPBE are single points at those structures, and not their own minima or saddles. RPBE has no dispersion. In our tests r²SCAN+rVV10 made cells of this sheet magnetic with no guest, which is probably false and makes that method's values noisy. Each value under energies includes the change that rev-vdW-DF2 gave on a shifted 4×4 k-mesh. The periodic cell is neutral, with one guest, and the sheet free-standing, with no substrate, metal film or field. Energies are static, with no zero-point or thermal terms, and with collinear spin and no spin–orbit coupling.", "search": "The learned potential PET-MAD-S 1.6 proposed the structures: it dropped the atom on up to ten spots of each face (or of one, where they're alike) and put it at 16 random places in the sheet, all within 2.5 Å of the defect's middle, and relaxed 14 ways through, of which 1 had its minima relaxed in DFT. The minima and tops given here were then relaxed in rev-vdW-DF2, with every atom free and the cell fixed, the tops by a climbing elastic band. The atom was also dropped into the widest channel in rev-vdW-DF2 itself. The path is the lowest over all those hops, which may be joined through copies by symmetry. Hops that looked far lower than the highest weren't climbed. No path was tried on which the atom stays behind in place of one of the sheet's, so a lower route may exist. The landings and the path were chosen on the coarser k-mesh. In choosing the deepest minimum, one more within 0.15 eV of the lowest was also compared on the finer one.", "lab_check": "The barriers are unchecked, as we found no measured one for a metal's passage through a known opening. Against related measurements, mostly on supported sheets or bulk crystals, r²SCAN+rVV10 missed two of our marks. Taking a top under the free atom's energy plus 0.3 eV as passable, it gave 4 of 5 reported outcomes (3 of them inferred with DFT's help), but not the only one that was blocked, Au at bilayer silica. For K on graphene it gave a binding 46% (0.46 eV) stronger, and a height just over 7% lower, than those on graphite, against marks of 25% and 7%. It met our marks on 6 bond lengths in graphene's holes (1.2% off on average; 4 are EXAFS fits of N-doped carbon powders) and on adatoms' sites and magnetism (5 of 6 right, but not Co's site).", "known_errors": "The search can miss a lower path or minimum. A second one, with other random starts and twice the effort, moved 5 of 58 random cases' barriers by over 0.1 eV: one down by 0.4 eV (53%), and four up by 8 to 14%. Another learned potential led DFT to a barrier over 0.1 eV lower in 2 of 27 (by 4 to 5%), and to such a deeper minimum in 1 of 28 (by 7% of its binding). Cells about twice as large moved 10 barriers by 0.05 eV on average (1.5% of their mean, but 45% of the smallest), and their binding energies by up to 7%, though the cases that depend most on the k-mesh weren't among them. In 4 cases VASP, on the same structures, differed by up to 0.02 eV in the barrier (at most 8%) and up to 0.13 eV in the binding energy (29% of that one).", "definitions": "A minimum counts if the guest has pulled none of the sheet's atoms from its place and lies within 3.3 Å of the defect's axis, or else only where no other was found. A landing is the lowest such one that an atom dropped from that side relaxed into, which can lie within the sheet, or at which the proposed paths stopped at over 2.1 Å from the middle on that side, if the way from there has the same top. A barrier is the path's top over that landing, so it leaves out the energy to get away again afterwards. The binding energy is the free atom's and the empty sheet's, less that of the deepest minimum that counts, which needn't lie on the path. A height is over the sheet's middle plane, as that lies about the atom. The solid metal is bcc Na.", "empty_sheet": {"cell": "Ta16S30", "unstrained_lattice_constant_A": 3.325, "faces_are_alike": true, "widest_straight_channel_radius_to_the_nuclei_A": 1.89, "cell_moment_muB": {"rev-vdW-DF2": 0.0, "r²SCAN+rVV10": 0.42, "RPBE": 0.0}, "work_function_of_the_upper_face_eV": 5.96, "about": "This is the lowest form that was found from starts near the plain cut. One whose atoms have hopped to other sites could be lower.", "largest_move_as_the_opening_relaxed_A": 0.08}, "free_atom_moment_muB": {"rev-vdW-DF2": 1.0, "r²SCAN+rVV10": 1.0, "RPBE": 1.0}, "energies": {"barrier_from_above_eV": {"rev-vdW-DF2": 3.24, "r²SCAN+rVV10": 3.37, "RPBE": 3.23}, "binding_energy_eV": {"rev-vdW-DF2": 2.65, "r²SCAN+rVV10": 2.95, "RPBE": 2.42}, "top_over_the_free_atom_eV": {"rev-vdW-DF2": 0.62, "r²SCAN+rVV10": 0.49, "RPBE": 0.85}, "top_over_the_deepest_minimum_eV": {"rev-vdW-DF2": 3.27, "r²SCAN+rVV10": 3.43, "RPBE": 3.26}, "deepest_minimum_over_the_solid_metal_eV": {"rev-vdW-DF2": -1.64}, "top_over_the_solid_metal_eV": {"rev-vdW-DF2": 1.63}, "deepest_minimum_over_an_adatom_on_the_perfect_sheet_eV": {"rev-vdW-DF2": 0.37, "r²SCAN+rVV10": 0.14, "RPBE": 0.28}, "top_over_an_adatom_on_the_perfect_sheet_eV": {"rev-vdW-DF2": 3.64, "r²SCAN+rVV10": 3.57, "RPBE": 3.54}}, "agreement": {"barrier_from_above": "The 3 functionals span 0.14 eV (4% of rev-vdW-DF2's value), and agree on the sign.", "binding_energy": "The 3 functionals span 0.53 eV (20% of rev-vdW-DF2's value), and agree on the sign.", "top_over_the_free_atom": "The 3 functionals span 0.36 eV (58% of rev-vdW-DF2's value), and agree on the sign."}, "rates": {"about": "log₁₀ of the passages a second of an atom at the upper landing, by Arrhenius's law with an assumed, and not calculated, attempt frequency of 10¹³ per second. It leaves out getting away on the far side, and the atom's leaving by easier ways.", "at_100_C": {"rev-vdW-DF2": -30.8, "r²SCAN+rVV10": -32.5, "RPBE": -30.6, "spread_in_decades": 1.9}, "at_400_C": {"rev-vdW-DF2": -11.3, "r²SCAN+rVV10": -12.2, "RPBE": -11.2, "spread_in_decades": 1.0}}, "landing_from_above": {"height_A": 2.96, "nearest_neighbours_A": {"S": [2.91, 2.96], "Ta": [3.42, 3.45]}, "guest_hirshfeld_moment_muB": 0.0, "guest_bader_charge_e": 0.87, "largest_move_of_a_sheet_atom_A": 0.08, "cell_moment_muB": {"rev-vdW-DF2": 0.0, "r²SCAN+rVV10": 1.27, "RPBE": 0.0}, "work_function_of_the_upper_face_eV": 5.12}, "deepest_minimum": {"height_A": 2.95, "nearest_neighbours_A": {"S": [3.06, 3.07], "Ta": [3.27]}, "guest_hirshfeld_moment_muB": 0.03, "guest_bader_charge_e": 0.87, "largest_move_of_a_sheet_atom_A": 0.18, "cell_moment_muB": {"rev-vdW-DF2": 1.71, "r²SCAN+rVV10": 3.38, "RPBE": 2.18}, "work_function_of_the_upper_face_eV": 5.15}, "top_of_the_path": {"height_A": -0.17, "nearest_neighbours_A": {"S": [2.64, 2.73], "Ta": [3.0, 3.04, 3.14, 3.35]}, "guest_hirshfeld_moment_muB": 0.0, "guest_bader_charge_e": 0.77, "sheet_bonds_opened": ["S–Ta from 2.43 to 4.09 Å", "S–Ta from 2.52 to 4.64 Å"], "sheet_bonds_made": ["S–Ta from 5.34 to 2.87 Å", "S–Ta from 4.17 to 2.40 Å"], "largest_move_of_a_sheet_atom_A": 2.53, "cell_moment_muB": {"rev-vdW-DF2": 0.0, "r²SCAN+rVV10": 0.03, "RPBE": 0.0}, "work_function_of_the_upper_face_eV": 5.69, "energy_of_bending_the_sheet_alone_eV": 2.67}, "path": {"about": "From above to below, in rev-vdW-DF2, without the finer mesh. Energies count from the landing from above, and the images' include the smearing's entropy.", "steps": [{"minimum_eV": 0.0, "height_A": 2.96, "nearest_neighbours_A": {"S": [2.91, 2.96], "Ta": [3.42, 3.45]}}, {"hop": "not climbed, as it looked far lower than the highest"}, {"minimum_eV": 0.02, "height_A": 2.95, "nearest_neighbours_A": {"S": [3.06, 3.07], "Ta": [3.27]}}, {"hop": "climbed", "top_eV": 3.32, "images_height_A": [2.95, 2.75, 2.61, 1.66, -0.17, -1.88, -2.65, -2.85, -2.95], "images_eV": [0.0, 0.97, 1.99, 2.63, 3.33, 2.65, 1.97, 1.13, 0.0], "images_cell_moment_muB": [1.7, 0.0, 0.0, 0.0, 0.0, 0.0, 0.0, 0.0, 1.7]}, {"minimum_eV": 0.02, "height_A": -2.95, "nearest_neighbours_A": {"S": [3.06, 3.07], "Ta": [3.27]}}, {"hop": "not climbed, as it looked far lower than the highest"}, {"minimum_eV": 0.0, "height_A": -2.96, "nearest_neighbours_A": {"S": [2.91, 2.96], "Ta": [3.42, 3.45]}}], "crosses_this_far_from_the_axis_A": 1.0}, "structures": {"about": "Cartesian positions in Å, from rev-vdW-DF2, of the guest and of 24 of the sheet's atoms about its way.", "cell": [[13.302, 0.0, 0.0], [-6.651, 11.52, 0.0], [0.0, 0.0, 17.0]], "empty": ["Ta -1.70 0.98 0.00", "Ta -3.27 3.82 0.00", "S -1.63 2.81 1.59", "S -1.63 2.81 -1.59", "Ta 1.66 -4.81 0.00", "Ta 0.00 -1.87 0.00", "S 1.60 -2.83 1.56", "S 1.60 -2.83 -1.56", "Ta 1.62 0.94 0.00", "S 3.25 0.03 1.56", "S 3.25 0.03 -1.56", "Ta -0.02 3.83 0.00", "S 1.65 2.81 1.55", "S 1.65 2.81 -1.55", "Ta 3.28 -1.90 0.00", "Ta 4.99 0.97 0.00", "Ta 3.32 3.88 0.00", "S 4.97 2.88 1.56", "S 4.97 2.88 -1.56", "S -3.25 0.01 1.59", "S -3.25 0.01 -1.59", "Ta -3.33 -1.90 0.00", "S -1.61 -2.83 1.55", "S -1.61 -2.83 -1.55"], "landing_from_above": ["Na -0.02 0.77 2.93", "Ta -1.69 0.97 -0.08", "Ta -3.27 3.81 0.01", "S -1.61 2.80 1.57", "S -1.65 2.84 -1.61", "Ta 1.65 -4.80 0.02", "Ta 0.00 -1.85 -0.02", "S 1.60 -2.81 1.56", "S 1.60 -2.84 -1.56", "Ta 1.62 0.92 -0.07", "S 3.22 0.02 1.55", "S 3.28 0.03 -1.58", "Ta -0.01 3.82 -0.03", "S 1.62 2.79 1.54", "S 1.66 2.83 -1.57", "Ta 3.28 -1.90 -0.01", "Ta 4.98 0.97 0.01", "Ta 3.33 3.86 0.01", "S 4.96 2.87 1.58", "S 4.98 2.88 -1.54", "S -3.21 0.00 1.57", "S -3.28 0.01 -1.61", "Ta -3.31 -1.90 0.00", "S -1.61 -2.81 1.56", "S -1.61 -2.84 -1.55"], "deepest_minimum": ["Na -0.50 0.28 2.92", "Ta -1.58 0.91 -0.11", "Ta -3.32 3.88 0.00", "S -1.62 2.77 1.52", "S -1.66 2.84 -1.58", "Ta 1.70 -4.82 0.02", "Ta 0.00 -1.81 -0.03", "S 1.60 -2.80 1.55", "S 1.61 -2.83 -1.55", "Ta 1.57 0.91 -0.03", "S 3.23 0.02 1.55", "S 3.26 0.02 -1.55", "Ta 0.00 3.83 -0.02", "S 1.61 2.78 1.55", "S 1.65 2.81 -1.55", "Ta 3.32 -1.92 0.00", "Ta 5.02 0.94 0.02", "Ta 3.31 3.88 0.02", "S 4.96 2.87 1.57", "S 4.97 2.87 -1.52", "S -3.21 0.01 1.52", "S -3.28 0.02 -1.58", "Ta -3.31 -1.92 -0.02", "S -1.60 -2.78 1.55", "S -1.61 -2.84 -1.55"], "top_of_the_path": ["Na 0.82 0.66 -0.45", "Ta -2.10 1.02 0.17", "Ta -3.36 3.81 0.11", "S -1.60 2.83 1.70", "S -1.54 2.73 -1.44", "Ta 1.65 -4.78 0.01", "Ta -0.27 -2.25 -0.02", "S 1.68 -2.63 1.35", "S 1.37 -2.99 -1.75", "Ta 3.64 1.09 -1.51", "S 3.26 0.11 0.63", "S 3.11 -0.72 -2.78", "Ta 0.07 3.88 0.12", "S 1.62 2.81 1.59", "S 1.93 2.75 -1.63", "Ta 3.28 -2.06 -0.56", "Ta 5.33 1.33 0.74", "Ta 3.27 3.99 0.23", "S 4.97 3.21 2.03", "S 5.07 3.00 -1.23", "S -3.44 -0.07 1.80", "S -3.49 -0.01 -1.50", "Ta -3.47 -1.94 0.09", "S -1.76 -2.83 1.71", "S -1.86 -2.90 -1.62"]}, "run_times": ["relaxation with rev-vdW-DF2 in our DFT code (3 atoms): 9 s on 8 vCPUs (AMD EPYC).", "starting structures, relaxed by the learned potential PET-MAD-S 1.6 (46 atoms): 27 s on 4 vCPUs (AMD EPYC).", "rev-vdW-DF2 relaxations in our DFT code, with searches for lower electronic states, 19 runs (46 to 47 atoms): 79 to 352 s each on 16 vCPUs (AMD EPYC, Intel Xeon, Intel Xeon Platinum 8488C).", "a search for resting places and paths, by the learned potential PET-MAD-S 1.6 (47 atoms): 418 s on 8 vCPUs (Intel Xeon).", "rev-vdW-DF2 climbing elastic band in our DFT code, with a search for lower electronic states at its top (47 atoms): 967 s on 16 vCPUs (AMD EPYC).", "single points in our DFT code, with searches for lower electronic states, by rev-vdW-DF2, r²SCAN+rVV10, RPBE, 5 runs (1 to 47 atoms): 36 to 2,125 s each on 16 vCPUs (AMD EPYC, AMD EPYC 9755, Intel Xeon).", "single points in our DFT code, with searches for lower electronic states, by rev-vdW-DF2 (46 atoms): 90 s on 16 vCPUs (AMD EPYC).", "rev-vdW-DF2 relaxation of the solid metal in our DFT code (1 atoms): 11 s on 8 vCPUs (AMD EPYC)."]}